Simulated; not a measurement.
{"formula": "SrZn2As2", "space_group": "P-3m1", "property": "phonon spectrum", "method": {"name": "harmonic phonons by finite displacements in r²SCAN", "program": "The DFT code for the forces and phonopy 4.13 for the interpolation, with our own scripts for the force constants and sums", "known_error": "In our tests of r²SCAN on insulators without moments, the highest optical frequency at Γ, without any longitudinal shift, was typically 1.3% from the measured one (91 crystals) and the entropy at 298 K 1.2% (62), with nine in ten within about 6 and 4%, but one soft polar mode was 30% too low."}, "notes": ["The force constants are from frozen waves at 8 distinct wavevectors, on a superlattice that is at least 14 Å across.", "The LO–TO splitting is from Born charges and ε∞ found by perturbation theory with r²SCAN.", "The optical frequencies at Γ are without the shift of the longitudinal modes.", "The sums over the modes are given whether or not the crystal survives to each temperature, and leave out anharmonicity and thermal expansion.", "An instability between the calculated wavevectors could be missed, as could a weak one to a uniform strain.", "The Debye temperature is that of a Debye spectrum with the same mean frequency, and can lie far from the usual one, which rests on the sound waves.", "The dispersion's lines are in the reciprocal axes of the conventional cell, and run from Γ up to the wave that doubles the primitive cell. A point with * is interpolated, which is least sure for the lowest branches, and can make a real mode imaginary. At ζ = 0 the longitudinal modes have their shift for that direction."], "caution": "The crystal's structure or ground state is in some doubt; see the notes after the results.", "structure": {"cell": {"a": 4.214, "c": 7.271}, "sites": [["Sr", "1a", 0, 0, 0], ["Zn", "2d", "1/3", "2/3", 0.3713], ["As", "2d", "1/3", "2/3", 0.7278]], "relaxed_in": "r²SCAN", "starting_structure": "a calculated one from the Materials Project"}, "values": {"has_imaginary_modes": false, "highest_frequency_cm-1": 228, "optical_frequencies_at_gamma_cm-1": [66, 66, 109, 109, 123, 144, 183, 186, 186, 188, 194, 194], "highest_longitudinal_frequency_at_gamma_cm-1": 228, "frequencies_at_zone_boundary_cm-1": {"A": [37, 37, 59, 59, 86, 109, 109, 118, 127, 185, 185, 194, 194, 212, 212], "L": [65, 69, 93, 101, 107, 108, 116, 138, 155, 182, 186, 191, 192, 196, 199], "M": [74, 81, 90, 96, 101, 112, 118, 128, 166, 183, 184, 191, 194, 195, 196]}, "dispersion_cm-1": {"(ζ, 0, 0)": {"ζ = 0": [0, 0, 0, 66, 66, 109, 110, 123, 144, 183, 186, 188, 194, 194, 228], "ζ = 1/8*": [28, 32, 55, 72, 81, 108, 111, 122, 142, 172, 185, 187, 194, 201, 226], "ζ = 1/4": [54, 55, 82, 95, 101, 108, 114, 119, 138, 165, 184, 186, 193, 206, 220], "ζ = 3/8*": [68, 78, 84, 97, 104, 111, 118, 130, 146, 177, 183, 185, 193, 203, 210], "ζ = 1/2": [74, 81, 90, 96, 101, 112, 118, 128, 166, 183, 184, 191, 194, 195, 196]}, "(ζ, ζ, 0)": {"ζ = 0": [0, 0, 0, 66, 66, 109, 110, 123, 144, 183, 186, 188, 194, 194, 228], "ζ = 1/6*": [57, 73, 92, 92, 103, 110, 117, 119, 135, 166, 185, 188, 193, 205, 216], "ζ = 1/4": [77, 86, 100, 102, 107, 110, 113, 134, 147, 176, 180, 188, 190, 200, 210], "ζ = 1/3*": [81, 91, 91, 107, 111, 111, 112, 146, 146, 182, 182, 183, 183, 199, 210], "ζ = 1/2": [74, 81, 90, 96, 101, 112, 118, 128, 166, 183, 184, 191, 194, 195, 196]}, "(0, 0, ζ)": {"ζ = 0": [0, 0, 0, 66, 66, 109, 109, 123, 174, 186, 186, 188, 194, 194, 216], "ζ = 1/8*": [13, 13, 26, 65, 65, 109, 109, 123, 165, 185, 185, 194, 194, 194, 216], "ζ = 1/4*": [24, 24, 51, 63, 63, 109, 109, 123, 149, 185, 185, 194, 194, 202, 215], "ζ = 3/8*": [33, 33, 60, 60, 74, 109, 109, 122, 134, 185, 185, 194, 194, 208, 214], "ζ = 1/2": [37, 37, 59, 59, 86, 109, 109, 118, 127, 185, 185, 194, 194, 212, 212]}}, "density_of_states": {"bin_width_cm-1": 20, "percent_of_modes": [0, 1, 2, 10, 13, 22, 8, 4, 6, 23, 10, 1]}, "mean_frequency_cm-1": 138, "mean_frequency_by_element_cm-1": {"Sr": 116, "Zn": 127, "As": 159}, "debye_temperature_of_the_mean_frequency_K": 264, "widest_gap_cm-1": 0, "zero_point_energy_meV_per_atom": 25.6, "vibrational_free_energy_meV_per_atom": {"50 K": 25, "100 K": 20, "200 K": -2, "298 K": -36, "600 K": -183, "1000 K": -437}, "vibrational_entropy_J_per_K_mol_atoms": {"50 K": 4.3, "100 K": 13.8, "200 K": 28.2, "298 K": 37.5, "600 K": 54.6, "1000 K": 67.2}, "isochoric_heat_capacity_J_per_K_mol_atoms": {"50 K": 9.1, "100 K": 18.0, "200 K": 22.8, "298 K": 23.9, "600 K": 24.7, "1000 K": 24.9}, "isochoric_specific_heat_at_298_K_J_per_g_K": 0.325, "mean_on_site_force_constant_N_per_m": {"Sr": 76, "Zn": 71, "As": 122}, "rms_displacement_along_one_axis_at_298_K_Å": {"Sr": 0.094, "Zn": 0.106, "As": 0.086}, "rms_displacement_along_one_axis_at_0_K_Å": {"Sr": 0.043, "Zn": 0.049, "As": 0.041}, "rms_displacement_by_axis_at_298_K_Å": {"Sr": {"c": 0.097, "perpendicular to c": 0.092}, "Zn": {"c": 0.108, "perpendicular to c": 0.105}, "As": {"c": 0.088, "perpendicular to c": 0.085}}}, "ground_state": {"method": "r²SCAN", "program": "dft", "energy_above_hull_meV_per_atom": 0, "magnetic_order": "none"}, "notes_on_the_results": {"notes": ["The zone's boundary is listed only where a wave doubles the cell. The softest mode there has 43% of its kinetic energy on As, 32% on Zn and 26% on Sr, and moves the atoms mostly perpendicular to c.", "The spectrum has no gap wider than 6 cm⁻¹.", "The remaining notes are on the crystal's structure and ground state.", "Learned potentials relaxed some other structures of this formula and put them higher, and DFT didn't calculate them, so one may still be lower.", "At its size, the gap in r²SCAN is typically 20 to 40% too narrow, by our tests, and can be under half the real one."]}, "run_times": {"this_property": ["r²SCAN single point, 7 runs (5 atoms, 576 k-points): 14 to 54 s each on 4 vCPUs (AMD EPYC), summing to 5.4 min.", "r²SCAN single point, 34 runs: from 21 s (10 atoms, 288 k-points) to 95 s (20 atoms, 144 k-points) on 16 vCPUs (AMD EPYC), summing to 27 min.", "r²SCAN DFPT permittivity and Born charges with their ground state (5 atoms, 375 k-points, further k-points of its own for the field's response): 34 s on 16 vCPUs (AMD EPYC).", "phonopy, phonon spectrum and thermal properties from given force constants (5 atoms): 2 s on 4 vCPUs (Intel Xeon).", "phonopy, phonon density of states from given force constants (5 atoms): 2 s on 4 vCPUs (Intel Xeon).", "phonopy, phonon dispersion from given force constants (5 atoms): 1 s on 4 vCPUs (Intel Xeon).", "Together these used 7.8 vCPU-hours."]}}